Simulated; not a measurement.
{"material": "amorphous Si₆₂Ba₃₈ oxide", "family": "silicate glasses and oxynitrides", "design": {"base": "Si", "second": "Ba", "second_percent": 38, "third": null, "third_percent": 0, "fourth": null, "fourth_percent": 0, "nitrogen": 0}, "nominal_atomic_percent": {"Ba": 14.5, "O": 61.83, "Si": 23.66}, "method": "One cell of this glass, which learned potentials quenched from the melt and DFT then relaxed. One cell's values scatter about the glass's. Springs kept the hot anions from pairing. So fast a quench leaves more disorder than a real glass has, and the composition may really crystallise or unmix. VASP then calculated the cells in r²SCAN+rVV10 at one k-point, without spin. A cell counts as relaxed if no force is over 0.15 eV/Å. A learned potential proposes how the ions follow a strain or a field, and directions in which it slides are pinned. That can leave one cell's modulus a fifth too high. The moduli are Voigt's averages, an upper bound. Neighbours are counted within 1.32 times the cation's usual distance to its three nearest anions, and their means are over the cations. The mean bond length averages each kind of bond's median. The formation energy is from the elements' crystals and molecules, whose runs had their own cutoff and k-meshes, with no correction. The electrons' responses are plain r²SCAN's. The spectrum is of independent electrons on a finer mesh, with the empty bands raised by HSE06's shift. Tauc's line is fitted where α is 30,000 to 200,000 per cm, and no gap is given where it ends well below the cells' lowest transitions. The index is at 633 nm, from ε∞ in a finite field, with that spectrum's dispersion.", "check_against_measurements": {"summary": "Against measurements on dense films and bulk glasses of oxides and oxynitrides, this method's mean error, and its root-mean-square error in a change, were: density 1% low and 5% (45 cases); Young's modulus 18% low and 21% (29 cases); index 1% high and 3% (34 cases); dielectric constant κ 3% low and 37% (76 cases); Tauc gap 13% low and 23% (31 cases, and 1 with no value). Over amorphous materials of all sorts, they were 1% high and 2% for 50 bond lengths, and 1% high and 13% for 53 coordination numbers. No formation energy or thermal conductivity was compared.", "properties": {"density": {"bar": "met", "least_change_taken_as_resolved": "12%"}, "Young's modulus": {"bar": "missed, with an error in a change of 21% (23% among films), against a bar of 11% and 64% for predicting no change", "least_change_taken_as_resolved": "26%"}, "refractive index": {"bar": "missed, with an error in a change of 4.1% among films, against a bar of 3.5% and 19% for predicting no change", "least_change_taken_as_resolved": "7%"}, "dielectric constant κ": {"bar": "missed, with an error in a change of 37% (45% among films), against a bar of 15% and 90% for predicting no change", "least_change_taken_as_resolved": "57%"}, "Tauc gap": {"bar": "missed, with an error in a change of 23%, against a bar of 9% and 39% for predicting no change", "least_change_taken_as_resolved": "26%"}, "mean bond length": {"bar": "missed, with an error in a change of 2.7% among films, against a bar of 2% and 22% for predicting no change", "least_change_taken_as_resolved": "4%"}, "mean coordination number": {"bar": "missed, with an error in a change of 13% (15% among films), against a bar of 10% and 69% for predicting no change", "least_change_taken_as_resolved": "17%"}}}, "atoms_in_the_cell": {"Ba": 14, "O": 62, "Si": 24}, "density_g_per_cm3": 3.815, "youngs_modulus_gpa": 61.277, "mean_coordination": 5.395, "mean_bond_length_angstrom": 2.272, "formation_energy_ev_per_atom": -3.169, "bulk_modulus_gpa": 45.871, "shear_modulus_gpa": 23.986, "failures": [], "structure_from_the_learned_potential": {"cubic_cell_side_angstrom": 11.635, "positions_angstrom": {"Ba": [[8.837, 0.443, 0.742], [0.925, 0.266, 6.386], [2.157, 11.471, 1.733], [11.312, 3.835, 0.904], [5.665, 9.489, 10.814], [0.222, 8.408, 10.011], [9.239, 2.096, 4.889], [0.715, 7.86, 5.295], [7.31, 10.066, 3.832], [4.507, 2.696, 10.676], [3.506, 4.361, 2.417], [8.861, 7.215, 7.908], [6.398, 0.676, 7.74], [6.003, 4.571, 6.176]], "O": [[9.335, 8.364, 10.325], [9.712, 11.439, 3.22], [8.469, 8.945, 6.138], [6.827, 2.672, 9.695], [4.661, 5.425, 8.527], [4.136, 9.568, 1.196], [2.724, 3.093, 4.898], [2.69, 0.665, 8.075], [6.342, 3.099, 1.869], [8.072, 9.655, 0.76], [9.073, 2.767, 1.965], [0.37, 7.121, 2.49], [4.966, 5.768, 4.182], [8.406, 0.143, 9.621], [9.418, 3.495, 9.336], [5.669, 6.094, 1.724], [0.452, 5.87, 11.007], [2.649, 8.16, 2.933], [7.385, 6.958, 3.596], [0.885, 4.86, 5.585], [3.272, 7.559, 7.626], [7.851, 2.929, 7.231], [10.624, 10.282, 5.454], [11.04, 11.381, 10.023], [2.571, 4.246, 11.502], [3.9, 10.295, 3.704], [7.917, 4.921, 0.949], [11.541, 3.701, 7.738], [4.772, 2.411, 6.53], [5.314, 8.248, 3.206], [5.841, 5.392, 10.88], [7.291, 5.063, 8.69], [5.595, 10.846, 5.696], [10.357, 1.318, 8.064], [1.19, 8.987, 0.736], [6.281, 7.469, 9.119], [3.198, 9.771, 6.216], [9.733, 7.519, 1.135], [2.145, 5.141, 7.858], [0.13, 2.341, 5.051], [5.031, 2.266, 3.951], [9.871, 6.248, 3.49], [8.428, 11.626, 6.082], [3.316, 0.576, 5.17], [0.707, 10.536, 3.642], [11.464, 6.424, 7.419], [1.056, 3.951, 3.08], [0.101, 1.099, 0.594], [8.433, 5.716, 5.757], [1.124, 9.152, 7.551], [6.582, 0.545, 2.476], [2.797, 6.57, 10.015], [4.558, 0.16, 9.993], [10.248, 8.848, 3.392], [9.936, 10.348, 7.906], [1.941, 0.215, 10.54], [0.14, 2.314, 9.963], [7.342, 7.329, 0.099], [2.451, 6.565, 0.966], [3.207, 9.841, 9.023], [4.203, 1.708, 1.534], [7.904, 4.406, 3.592]], "Si": [[0.426, 0.851, 10.696], [4.008, 9.045, 2.673], [10.75, 2.757, 8.761], [6.726, 5.924, 0.507], [9.252, 10.294, 6.393], [3.978, 2.079, 5.213], [5.808, 6.707, 3.25], [8.451, 5.861, 4.2], [3.112, 11.503, 9.357], [10.423, 7.474, 2.564], [8.681, 8.315, 0.137], [1.638, 7.799, 1.667], [4.1, 10.758, 5.258], [9.803, 11.604, 8.935], [5.531, 1.73, 2.444], [3.193, 6.185, 8.497], [7.84, 3.444, 8.753], [2.02, 5.723, 11.228], [7.829, 3.733, 2.078], [1.119, 3.513, 4.616], [2.706, 9.11, 7.641], [10.77, 10.401, 3.788], [6.036, 5.936, 9.33], [0.627, 5.069, 7.201]]}}, "structure_relaxed_by_dft": {"cubic_cell_side_angstrom": 11.603, "positions_angstrom": {"Ba": [[8.847, 0.434, 0.758], [0.907, 0.249, 6.379], [2.146, 11.474, 1.763], [11.257, 3.841, 0.88], [5.705, 9.509, 10.79], [0.224, 8.416, 9.988], [9.205, 2.083, 4.875], [0.764, 7.834, 5.274], [7.308, 10.03, 3.805], [4.474, 2.692, 10.637], [3.497, 4.352, 2.4], [8.869, 7.191, 7.923], [6.375, 0.671, 7.724], [6.009, 4.558, 6.147]], "O": [[9.303, 8.413, 10.31], [9.708, 11.416, 3.229], [8.42, 8.892, 6.129], [6.789, 2.675, 9.674], [4.65, 5.411, 8.484], [4.122, 9.566, 1.169], [2.717, 3.093, 4.853], [2.691, 0.648, 8.048], [6.312, 3.101, 1.866], [8.053, 9.623, 0.84], [9.048, 2.753, 1.97], [0.385, 7.092, 2.483], [4.924, 5.77, 4.183], [8.361, 0.107, 9.616], [9.388, 3.475, 9.337], [5.661, 6.079, 1.725], [0.424, 5.884, 10.968], [2.654, 8.147, 2.92], [7.364, 6.936, 3.615], [0.864, 4.84, 5.546], [3.23, 7.528, 7.575], [7.841, 2.915, 7.215], [10.59, 10.217, 5.453], [11.007, 11.34, 10.005], [2.521, 4.227, 11.468], [3.896, 10.285, 3.682], [7.901, 4.909, 0.942], [11.485, 3.686, 7.704], [4.75, 2.42, 6.528], [5.311, 8.241, 3.18], [5.815, 5.384, 10.844], [7.278, 5.058, 8.668], [5.592, 10.838, 5.669], [10.304, 1.293, 8.047], [1.168, 8.993, 0.746], [6.261, 7.469, 9.084], [3.202, 9.743, 6.192], [9.721, 7.481, 1.121], [2.141, 5.088, 7.814], [0.133, 2.309, 5.02], [5.026, 2.252, 3.945], [9.851, 6.21, 3.476], [8.408, 11.582, 6.079], [3.293, 0.583, 5.158], [0.728, 10.477, 3.671], [11.451, 6.417, 7.397], [1.044, 3.928, 3.037], [0.094, 1.103, 0.602], [8.449, 5.687, 5.767], [1.113, 9.165, 7.532], [6.561, 0.535, 2.44], [2.781, 6.54, 9.965], [4.566, 0.166, 9.964], [10.218, 8.818, 3.372], [9.902, 10.285, 7.899], [1.944, 0.208, 10.517], [0.149, 2.295, 9.922], [7.329, 7.318, 0.089], [2.452, 6.57, 0.936], [3.214, 9.8, 9.007], [4.171, 1.709, 1.529], [7.866, 4.395, 3.591]], "Si": [[0.43, 0.842, 10.674], [4.007, 9.04, 2.648], [10.709, 2.736, 8.733], [6.709, 5.915, 0.498], [9.215, 10.238, 6.386], [3.961, 2.083, 5.203], [5.788, 6.697, 3.251], [8.44, 5.838, 4.209], [3.118, 11.462, 9.337], [10.404, 7.439, 2.555], [8.664, 8.308, 0.16], [1.638, 7.793, 1.657], [4.092, 10.74, 5.236], [9.76, 11.546, 8.921], [5.51, 1.724, 2.431], [3.174, 6.151, 8.447], [7.817, 3.438, 8.737], [1.995, 5.715, 11.183], [7.804, 3.724, 2.074], [1.107, 3.495, 4.58], [2.699, 9.092, 7.616], [10.751, 10.355, 3.793], [6.016, 5.933, 9.294], [0.618, 5.044, 7.163]]}}, "run_times": ["melt and quench on the learned potential PET-MAD-S 1.6 (with VASP's single points, to correct its pressure), 6 runs (100 to 102 atoms): 4,747 to 10,444 s each on 4 vCPUs (AMD EPYC).", "r²SCAN+rVV10 relaxation in VASP, 6 runs (100 to 102 atoms): 354 to 1,730 s each on 16 vCPUs (AMD EPYC, Intel Xeon).", "r²SCAN response to a field in VASP, 4 runs (100 to 102 atoms): 818 to 1,897 s each on 16 vCPUs (AMD EPYC, Intel Xeon).", "r²SCAN+rVV10 force constants in VASP, 4 runs (100 to 102 atoms): 617 to 905 s each on 16 vCPUs (AMD EPYC).", "r²SCAN+rVV10 elastic constants in VASP, 6 runs (100 to 102 atoms): 1,150 to 1,960 s each on 16 vCPUs (AMD EPYC, Intel Xeon).", "HSE06 levels in VASP, 4 runs (100 to 102 atoms): 188 to 282 s each on 16 vCPUs (AMD EPYC, Intel Xeon).", "r²SCAN optical spectrum in VASP, 4 runs (100 to 102 atoms): 572 to 1,560 s each on 16 vCPUs (AMD EPYC, Intel Xeon)."]}